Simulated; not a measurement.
{"formula": "TlPdF4", "space_group": "C2/c", "property": "relaxed structure and formation energy", "method": {"name": "r²SCAN", "program": "our DFT code", "known_error": "On oxides and halides in our tests, it missed measured formation enthalpies by 0.07 eV per atom and volumes by 1% on average. Its competing phases and elements may have used any of our builds. Put on one zero, their energies agreed within 0.13 meV per atom in nine of ten, but about one magnetic run in fifty ended in another state."}, "notes": ["A learned potential took the relaxation's first steps, and DFT finished it. No distortion of lower symmetry was looked for, except any that an order of spins or orbitals brings, so the crystal may be unstable against one.", "The values with spin–orbit coupling rest on a further run, with no atom moved and the spins started along c. All the others leave it out. In our tests on six compounds, our DFT code and VASP differed by 0.01 eV per atom on average in the coupling's effect on the formation energy.", "The hull is built from a list of measured and predicted phases of these elements, in the same method. Most of those were relaxed by a learned potential and then loosely by DFT, which in a few left the potential's cell as it was.", "In our tests the cohesive energies of 22 transition metals missed by 0.4 eV per atom on average, and a compound carries its elements' errors in proportion.", "Without spin–orbit coupling, which lowers free atoms of Tl, Pb, Bi and Po, the cohesive energy is too high.", "A label such as F1 counts that element's sites, in the structure's order.", "The formation energy is relative to hcp Tl, fcc Pd (ferromagnetic in r²SCAN, unlike the real metal; the moments lower that metal by about 10 meV per Pd atom) and F₂ molecules.", "Our list of phases has no other structure of this formula, so none was compared.", "Its gap is called direct or indirect in the zone of the magnetic cell, which is twice as large as the crystal's primitive cell and folds its bands.", "r²SCAN can choose the wrong magnetic order, or give one to a crystal that really has none."], "caution": "Some of these results are doubtful; see the notes after them.", "values": {"formation_energy_eV_per_atom": -1.698, "energy_above_hull_meV_per_atom": 27, "cohesive_energy_eV_per_atom": 3.31, "band_gap_eV": 0.89, "gap_is_direct": true, "least_direct_gap_eV": 0.89, "density_g_per_cm3": 6.85, "volume_Å3_per_atom": 15.62, "magnetic_order": "antiferromagnetic", "kind_of_order_is_decided_in_this_method": true, "net_moment_μB_per_formula_unit": 0.0, "formation_energy_with_spin_orbit_eV_per_atom": -1.668, "band_gap_with_spin_orbit_eV": 0.87, "dimensions_of_bonding": 3, "is_polar": false, "nearest_neighbours_Å": {"Pd–F": 1.94, "Tl–F": 2.61}, "neighbours": {"Tl": "6 F (2 at 2.61, 2 at 2.76 and 2 at 2.97 Å) [2 more F at 3.26 Å]", "Pd": "6 F (2 at 1.94, 2 at 1.99 and 2 at 2.18 Å) [PdF₆ octahedron, uneven bonds, angles 86 to 94°]", "F1": "1 Pd at 1.94 Å and 2 Tl at 2.61 and 2.76 Å", "F2": "2 Pd at 1.99 and 2.18 Å (136° apart) and 1 Tl at 2.97 Å"}, "shortest_distances_of_other_pairs_Å": {"Tl–Tl": 3.65, "Pd–Pd": 3.87}, "lowest_mixture_of_other_formulas": [{"formula": "Tl2F5", "space_group": "P6_3mc", "share_of_atoms": 0.389, "formation_energy_eV_per_atom": -2.025, "structure_is_by_analogy": true}, {"formula": "PdF2", "space_group": "Pa-3", "share_of_atoms": 0.333, "formation_energy_eV_per_atom": -1.412, "structure_is_from": "the Materials Project"}, {"formula": "TlPdF3", "space_group": "Pm-3m", "share_of_atoms": 0.278, "formation_energy_eV_per_atom": -1.678, "structure_is_from": "the Materials Project"}], "energy_above_that_mixture_meV_per_atom": 27}, "structure": {"cell": {"a": 13.335, "b": 5.362, "c": 5.584, "beta": 110.14}, "sites": [["Tl", "4e", 0, 0.2195, 0.25], ["Pd", "4c", 0.25, 0.25, 0], ["F", "8f", 0.106, 0.3728, 0.9292], ["F", "8f", 0.1993, 0.0734, 0.6655]], "relaxed_in": "r²SCAN", "before_relaxation": {"source": "a calculated one from the Alexandria database", "space_group": "C2/c", "cell": {"a": 13.403, "b": 5.473, "c": 5.869, "beta": 108.1}, "sites": [["Tl", "4e", 0, 0.2288, 0.25], ["Pd", "4c", 0.25, 0.25, 0], ["F", "8f", 0.1031, 0.36, 0.9176], ["F", "8f", 0.2075, 0.0329, 0.6923]]}}, "notes_on_the_results": {"notes": ["Through its 6 F, Tl shares edges with 2 Tl, and corners with 8 Pd. Through its 6 F, Pd shares corners with 8 Tl and 4 Pd (Pd–F–Pd 136°).", "The PdF₂ in the mixture lies 2 meV per atom below its usual form, which is in space group P4_2/mnm (COD 2310524).", "Without a U, the gap in r²SCAN of a compound with moments on an open d shell can be several times too narrow."]}, "run_times": {"relaxation_and_ground_state": ["The learned potential PET-MAD, first guess at the structure, which DFT may not use (12 atoms): 21 s on 4 vCPUs (Intel Xeon).", "Our DFT code, r²SCAN single point, 2 runs (12 atoms): 18 s (144 k-points, light settings) and 23 s (48 k-points, spin-polarised) on 4 vCPUs (Intel Xeon).", "Our DFT code, r²SCAN single point, 17 runs (spin-polarised, light settings): from 4 s (12 atoms, 144 k-points) to 24 s (24 atoms, 72 k-points) on 16 vCPUs, summing to 3.2 min.", "Our DFT code, r²SCAN relaxation, 9 runs (spin-polarised): from 9 s (12 atoms, 240 k-points, 2 steps) to 45 s (12 atoms, 100 k-points, 12 steps) on 16 vCPUs, summing to 3.5 min.", "Our DFT code, r²SCAN single point with band energies, 4 runs (24 atoms, spin-polarised): from 12 s (120 k-points, bands at 10 k-points) to 53 s (120 k-points, bands at 30 k-points) on 16 vCPUs, summing to 2.0 min.", "Our DFT code, r²SCAN+SOC single point with band energies (24 atoms, 32 k-points, bands at 13 k-points): 31 s on 16 vCPUs (AMD EPYC).", "Together these used 2.5 vCPU-hours."]}}